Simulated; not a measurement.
{"formula": "C6H6CdN10O2S", "space_group": "P-1", "property": "relaxed structure and formation energy", "method": {"name": "r²SCAN+rVV10", "program": "dft", "known_error": "On molecular and organic crystals with hydrogen in our tests, none with a Hubbard U, it put 14 formation energies 0.1 eV per atom below their measured enthalpies, and made volumes 5% too small, on average. Its competing phases and elements may have used any of our builds. Put on one zero, their energies agreed within 0.13 meV per atom in nine of ten, but about one magnetic run in fifty ended in another state."}, "notes": ["The hull is built from a list of measured and predicted phases of these elements, in the same method. Most of those were relaxed by a learned potential and then loosely by DFT, which in a few left the potential's cell as it was.", "The formation energy leaves out zero-point energy, which matters with so much hydrogen.", "An organic compound can lie far above the hull and still keep, since its bonds change only over high barriers.", "The groups are judged by their atoms' distances, and leave out bonds to metals.", "A label such as C1 counts that element's sites, in the structure's order.", "The formation energy is relative to hcp Cd, graphite, O₂ molecules, N₂ molecules, H₂ molecules and orthorhombic S₈.", "Our list of phases has no other structure of this formula, so none was compared.", "r²SCAN makes azides too stable beside N₂. In our tests without dispersion, 11 metal azides all came out below their measured formation enthalpies (Gray and Waddington, 1956, Proc. R. Soc. Lond. A 235, 106), by 0.5 to 1.1 eV for each N₃ group. So an azide can seem stable though the real one would release energy by giving off N₂.", "The gap in r²SCAN+rVV10 is typically 20 to 30% too narrow, by our tests."], "structure": {"cell": {"a": 6.535, "b": 9.841, "c": 10.751, "alpha": 64.88, "beta": 81.98, "gamma": 89.3}, "sites": [["Cd", "2i", 0.2335, 0.0103, 0.072], ["C", "2i", 0.0056, 0.3831, 0.183], ["C", "2i", 0.0976, 0.8569, 0.7485], ["C", "2i", 0.1493, 0.3125, 0.1312], ["C", "2i", 0.2521, 0.6728, 0.3368], ["C", "2i", 0.2792, 0.602, 0.4721], ["C", "2i", 0.3145, 0.8514, 0.3954], ["O", "2i", 0.4197, 0.5442, 0.7347], ["O", "2i", 0.4885, 0.1783, 0.364], ["N", "2i", 0.0834, 0.1642, 0.1745], ["N", "2i", 0.0784, 0.1486, 0.8793], ["N", "2i", 0.1518, 0.7256, 0.7401], ["N", "2i", 0.1659, 0.1895, 0.7628], ["N", "2i", 0.2438, 0.2298, 0.6489], ["N", "2i", 0.2734, 0.8266, 0.2913], ["N", "2i", 0.3192, 0.7174, 0.5091], ["N", "2i", 0.324, 0.6388, 0.0059], ["N", "2i", 0.3795, 0.758, 0.9858], ["N", "2i", 0.4354, 0.8829, 0.9632], ["H", "2i", -0.0053, 0.4979, 0.1684], ["H", "2i", 0.1954, 0.959, 0.6989], ["H", "2i", 0.222, 0.6238, 0.2681], ["H", "2i", 0.2935, 0.3605, 0.0646], ["H", "2i", 0.2774, 0.4849, 0.5439], ["H", "2i", 0.3449, 0.959, 0.3952], ["S", "2i", 0.3772, 0.6971, 0.6623]], "relaxed_in": "r²SCAN+rVV10", "before_relaxation": {"source": "a measured one from the Crystallography Open Database", "space_group": "P-1", "cell": {"a": 6.617, "b": 10.002, "c": 10.925, "alpha": 64.7, "beta": 80.82, "gamma": 88.61}, "sites": [["Cd", "2i", 0.2327, 0.0118, 0.0713], ["C", "2i", 0.0023, 0.3786, 0.1867], ["C", "2i", 0.0981, 0.8544, 0.754], ["C", "2i", 0.1438, 0.313, 0.1321], ["C", "2i", 0.2481, 0.6818, 0.3392], ["C", "2i", 0.2756, 0.6131, 0.4706], ["C", "2i", 0.3089, 0.8571, 0.3944], ["O", "2i", 0.4246, 0.5567, 0.7241], ["O", "2i", 0.4949, 0.1708, 0.3723], ["N", "2i", 0.0808, 0.1678, 0.1693], ["N", "2i", 0.0815, 0.1369, 0.8795], ["N", "2i", 0.1541, 0.7284, 0.739], ["N", "2i", 0.1692, 0.1886, 0.7635], ["N", "2i", 0.2488, 0.2367, 0.6511], ["N", "2i", 0.2678, 0.8341, 0.2928], ["N", "2i", 0.3151, 0.7254, 0.5071], ["N", "2i", 0.3254, 0.6427, 0.0099], ["N", "2i", 0.3852, 0.7578, 0.9935], ["N", "2i", 0.4409, 0.8756, 0.9759], ["H", "2i", 0.0078, 0.4755, 0.1768], ["H", "2i", 0.1768, 0.9428, 0.7149], ["H", "2i", 0.2198, 0.634, 0.2868], ["H", "2i", 0.2673, 0.3585, 0.0769], ["H", "2i", 0.2693, 0.5117, 0.5256], ["H", "2i", 0.3311, 0.95, 0.3913], ["S", "2i", 0.3757, 0.7058, 0.6554]]}}, "values": {"formation_energy_eV_per_atom": 0.021, "energy_above_hull_meV_per_atom": 405, "cohesive_energy_eV_per_atom": 4.53, "band_gap_eV": 3.29, "gap_is_direct": true, "least_direct_gap_eV": 3.29, "density_g_per_cm3": 2.12, "volume_Å3_per_atom": 11.9, "magnetic_order": "none", "covalent_groups_of_non_metals_per_formula_unit": {"C6H6N4O2S": 1, "N3": 2}, "dimensions_of_bonding": 2, "is_polar": false, "nearest_neighbours_Å": {"C–H": 1.08, "N–N": 1.15, "C–N": 1.31, "O–S": 1.42, "Cd–N": 2.31}, "neighbours": {"Cd": "6 N at 2.31 to 2.44 Å [CdN₆ octahedron, angles 77 to 108°]", "C1, C3, C4 and C5": "1 H at 1.08 Å, 1 C at 1.36 Å and 1 N at 1.38 to 1.39 Å (C–C–N 105 to 110°)", "C2 and C6": "1 H at 1.08 Å and 2 N at 1.31 to 1.37 Å (N–C–N 109 to 110°)", "O1 and O2": "1 S at 1.42 Å", "N1 and N6": "2 C at 1.31 to 1.38 Å (107° apart) and 1 Cd at 2.33 to 2.36 Å", "N2 and N10": "1 N at 1.20 Å and 2 Cd at 2.31 to 2.44 Å", "N3 and N7": "2 C at 1.37 to 1.39 Å (108° apart) and 1 S at 1.67 Å", "N4 and N9": "2 N at 1.15 to 1.20 Å (178 to 179° apart)", "N5 and N8": "1 N at 1.15 to 1.16 Å", "H1, H2, H3, H4, H5 and H6": "1 C at 1.08 Å", "S": "2 O at 1.42 Å (125° apart) and 2 N at 1.67 Å"}, "shortest_distances_of_other_pairs_Å": {"Cd–Cd": 3.65}, "lowest_mixture_of_other_formulas": [{"formula": "NH4CH2O2N", "space_group": "Ibam", "share_of_atoms": 0.423, "formation_energy_eV_per_atom": -0.731, "structure_is_from": "the Materials Project"}, {"formula": "N2", "space_group": "P4_2/mnm", "share_of_atoms": 0.308, "formation_energy_eV_per_atom": -0.047, "structure_is_from": "the Materials Project"}, {"formula": "C", "share_of_atoms": 0.192}, {"formula": "CdS", "space_group": "P6_3mc", "share_of_atoms": 0.077, "formation_energy_eV_per_atom": -0.786, "structure_is_from": "the Materials Project"}], "energy_above_that_mixture_meV_per_atom": 405}, "measured": ["Measured at an unlisted temperature: a = 6.617 Å, b = 10.002 Å, c = 10.925 Å, α = 64.70°, β = 80.82° and γ = 88.61° (Liu et al., CrystEngComm, 2015; COD 7220602). The relaxed volume is 4.0% smaller. In the measured cell, the relaxed fractional coordinates put every atom but H within 0.14 Å of its measured place, and every H within 0.27 Å. A measured place of H is often rough, above all where it was found with X-rays, which hardly see H and put it too near the atom that it is bonded to. One N atom's nearest N in the measured crystal lies at 1.17 Å, and in the relaxed one those two lie 1.20 Å apart. Either the calculation or the measurement may be at fault, since published coordinates are often much less sure than the cell.", "Measured: volume 12.39 Å³/atom (293 K, diffraction)."], "notes_on_the_results": {"notes": ["DFT reaches this structure both by itself and after a learned potential has taken the relaxation's first steps. No distortion of lower symmetry was looked for, except any that an order of spins or orbitals brings, so the crystal may be unstable against one.", "Through its 6 N, Cd shares edges with 2 Cd. Through its 2 O and 2 N, S shares no corner. That count leaves out C.", "The strongest bonds, judged by their lengths, form layers, and the shortest contact between those is N–H at 2.27 Å. Between atoms other than H it is C–N at 3.04 Å.", "The relaxed crystal is itself among the listed phases, and the Materials Project or the COD lists a sample in its space group.", "No moments survive from a start with parallel spins.", "The band gap is direct, at the zone-boundary point k = (0, 0.5, 0.5). The conduction bands are as low at a point near k = (0.11, 0.32, 0.49), to within 0.01 eV. Here k is in the reciprocal axes of the conventional cell."]}, "run_times": {"relaxation_and_ground_state": ["The learned potential PET-MAD, first guess at the structure, which DFT may not use (52 atoms): 42 s on 4 vCPUs (AMD EPYC).", "r²SCAN+rVV10 single point, 2 runs (52 atoms, 16 k-points, spin-polarised): 17 to 22 s each on 16 vCPUs (AMD EPYC).", "r²SCAN+rVV10 relaxation, 3 runs (52 atoms): from 31 s (12 k-points, 12 steps) to 52 s (16 k-points, 13 steps) on 16 vCPUs (AMD EPYC), summing to 1.9 min.", "r²SCAN+rVV10 single point with band energies, 3 runs (52 atoms, 16 k-points): from 17 s (bands at 15 k-points) to 23 s (bands at 38 k-points) on 16 vCPUs (AMD EPYC), summing to 63 s.", "Together these used 61 vCPU-minutes."]}}